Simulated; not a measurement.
{"formula": "HfTiSbP", "space_group": "P6_3mc", "property": "Bader charges", "method": {"name": "r²SCAN, with Bader's analysis of the density", "program": "our DFT code", "known_error": "In our tests on over 100 crystals, our DFT code's and VASP's mean charges of an element differed by 0.01 e in the median, and by about 0.3 e at most, in perchlorates, where our DFT code's match a calculation with all the electrons."}, "notes": ["A Bader charge is not an oxidation state: in a salt it's usually smaller, and in an alloy it also counts how the atoms share the space.", "Our own script averages the atoms' charges, and gives any maximum of the density on a bond between two like atoms of a non-metal or metalloid to those atoms.", "Electrons between the atoms, as in an electride, count as an atom's unless the density has a maximum there.", "The values leave out spin–orbit coupling."], "structure": {"cell": {"a": 3.725, "c": 12.836}, "sites": [["Hf", "2b", "1/3", "2/3", 0], ["Ti", "2b", "1/3", "2/3", 0.2968], ["Sb", "2b", "1/3", "2/3", 0.6547], ["P", "2a", 0, 0, 0.3917]], "relaxed_in": "r²SCAN", "starting_structure": "a calculated one from the Open Quantum Materials Database"}, "values": {"mean_charges_e": {"Hf": 1.63, "Ti": 1.4, "Sb": -1.17, "P": -1.86}, "mean_basin_volumes_Å3": {"Hf": 14.2, "Ti": 10.6, "Sb": 29.6, "P": 22.7}}, "ground_state": {"method": "r²SCAN", "program": "our DFT code", "energy_above_hull_meV_per_atom": 2, "magnetic_order": "none"}, "run_times": {"this_property": ["Our DFT code, r²SCAN single point with Bader charges (8 atoms, 676 k-points): 27 s on 4 vCPUs (AMD EPYC)."]}}